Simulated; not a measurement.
{"formula": "C4H6B12Cs2I12N2", "space_group": "C2/m", "property": "spin–orbit splittings at the band edges", "method": {"name": "r²SCAN with spin–orbit coupling", "program": "dft", "known_error": "In our tests on 11 semiconductors with no atom heavier than tellurium, r²SCAN's split-off energies were typically 5% under the measured ones (in Carrier and Wei, arXiv:cond-mat/0403409), while its gaps are usually too narrow, and its spin splittings have had only one test against measurement (Sakano et al., arXiv:1205.3005)."}, "notes": ["The bands, and so the gap, were made self-consistent with spin–orbit coupling, with no atom moved.", "The crystal has an inversion, which with time reversal keeps every level twofold, so no band's spins are split.", "Coordinates of k are in the reciprocal axes of the conventional cell.", "The remaining notes are on the crystal's structure and ground state.", "The gap in r²SCAN+rVV10 is typically 20 to 30% too narrow, by our tests.", "With spin–orbit coupling a gap in r²SCAN+rVV10 is usually too narrow, so it needn't be nearer the real one than the gap without."], "caution": "Some of these results are doubtful; see the notes after them.", "structure": {"cell": {"a": 15.898, "b": 12.398, "c": 10.593, "beta": 122.28}, "sites": [["Cs", "4g", 0, 0.2053, 0], ["B", "4i", 0.375, 0, 0.4259], ["B", "4i", 0.4618, 0, 0.6223], ["B", "8j", 0.0502, 0.3829, 0.4847], ["B", "8j", 0.07, 0.4283, 0.6583], ["C", "4i", 0.0915, 0, 0.8115], ["C", "4i", 0.1473, 0, 0.7401], ["N", "4i", 0.0468, 0, 0.8687], ["H", "4i", 0.0966, 0, 0.619], ["H", "8j", 0.1938, 0.072, 0.7727], ["I", "4i", 0.2149, 0, 0.329], ["I", "4i", 0.4127, 0, 0.7787], ["I", "8j", 0.1119, 0.234, 0.4612], ["I", "8j", 0.1617, 0.3387, 0.8637]], "relaxed_in": "r²SCAN+rVV10", "starting_structure": "a calculated one from the Open Quantum Materials Database"}, "values": {"r²SCAN_gap_without_the_coupling_eV": 2.18, "r²SCAN_gap_with_the_coupling_eV": 2.06, "valence_top_at": "zone-boundary point k = (1, 0, −0.5)", "conduction_bottom_at": "Γ", "valence_spin_splitting_meV": 0, "valence_spin_splitting_coefficient_α_eV_Å": 0, "conduction_spin_splitting_meV": 0, "conduction_spin_splitting_coefficient_α_eV_Å": 0}, "ground_state": {"method": "r²SCAN+rVV10", "program": "dft", "energy_above_hull_meV_per_atom": 164, "magnetic_order": "none"}, "notes_on_the_results": {"notes": ["Without the coupling, the valence edge at the zone-boundary point k = (1, 0, −0.5) has three levels within 195 meV. With it, the second pair of levels there lies 114 meV lower than the first, and the third 572 meV lower. The closest fit to one threefold level has a split-off energy of 497 meV. That doesn't count as a value, since without the coupling another level lies 439 meV lower, and the coupling here may be strong enough to mingle the two.", "Without the coupling, the conduction edge isn't a threefold level that lies clear of the other bands, so it gets no split-off energy.", "The remaining notes are on the crystal's structure and ground state.", "The ground state's band edges weren't searched for again with spin–orbit coupling, so its gap with that may be too wide."]}, "run_times": {"this_property": ["r²SCAN single point (38 atoms, 12 k-points): 17 s on 4 vCPUs (AMD EPYC).", "r²SCAN single point (38 atoms, 48 k-points): 17 s on 16 vCPUs (AMD EPYC).", "r²SCAN single point with band energies, 2 runs (38 atoms, 12 k-points): 13 s (bands at 10 k-points) and 30 s (bands at 48 k-points) on 16 vCPUs (AMD EPYC).", "r²SCAN+SOC single point with band energies (38 atoms, 12 k-points, with a search for the band edges over many further k-points): 34 s on 16 vCPUs (AMD EPYC).", "Together these used 26 vCPU-minutes."]}}